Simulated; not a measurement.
{"formula": "Ba(PF6)F", "space_group": "P-1", "property": "band gap", "method": {"name": "HSE06, without phonons or spin–orbit coupling, but for the values that name the coupling", "program": "dft"}, "structure": {"cell": {"a": 4.705, "b": 7.306, "c": 7.516, "alpha": 106.23, "beta": 102.12, "gamma": 90.3}, "sites": [["Ba", "2i", 0.1691, 0.3317, 0.2772], ["P", "2i", 0.3576, 0.1907, 0.7951], ["F", "2i", 0.1096, 0.0691, 0.8459], ["F", "2i", 0.1492, 0.1808, 0.5941], ["F", "2i", 0.2149, 0.386, 0.8942], ["F", "2i", 0.2837, 0.5905, 0.5946], ["F", "2i", 0.3951, 0.6865, 0.2478], ["F", "2i", 0.4367, 0.7954, 0.9973], ["F", "2i", 0.5048, 0.0045, 0.2964]], "relaxed_in": "r²SCAN", "starting_structure": "a guess, made by putting other elements into another crystal's structure, and relaxing or resizing it with learned potentials"}, "values": {"band_gap_eV": 8.69, "gap_type": "direct", "valence_top_at": "Γ", "conduction_bottom_at": "Γ", "least_direct_gap_eV": 8.69, "band_gap_with_spin_orbit_eV": 8.68}, "ground_state": {"method": "r²SCAN", "program": "dft", "energy_above_hull_meV_per_atom": 0, "band_gap_eV": 7.39, "magnetic_order": "none"}, "notes_on_the_results": {"notes": ["The gap with spin–orbit coupling is HSE06's, less the 0.01 eV that the coupling takes from the gap in r²SCAN on this structure."], "on_the_method": {"known_error": "In our tests on 19 halides to which it gave over 6 eV, HSE06 was 2 eV narrower than the measured gap on average."}}, "run_times": {"this_property": ["HSE06 single point with band energies (18 atoms, 24 k-points, bands at 4 k-points): 12 s on 16 vCPUs (AMD EPYC).", "r²SCAN+SOC single point with band energies (18 atoms, 45 k-points, with a search for the band edges over many further k-points): 11 s on 16 vCPUs (AMD EPYC).", "Together these used 6.1 vCPU-minutes.", "Of these, the runs added for a study of the band edges with spin–orbit coupling (methods run: r²SCAN+SOC) used 2.9 vCPU-minutes.", "A calculation may also rest on runs that weren't added for it."]}}